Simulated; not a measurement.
{"formula": "CoP3O9", "space_group": "P-1", "property": "effective masses", "method": {"name": "r²SCAN+U without spin–orbit coupling or phonons, as the bare bands' conductivity masses, averaged over each edge's carriers at 300 K", "program": "The DFT code and BoltzTraP2 26.3.1"}, "notes": ["A carrier's mass is the harmonic mean over directions.", "The distance to the next band is the least at one k-point, among the states within 0.1 eV of the edge.", "The moments are held in their order, which a real crystal may have lost at 300 K. Another order, even of nearly the same energy, can halve or double a heavy mass.", "Values are capped at 50 mₑ. A heavier mass is only rough, and the interpolation's noise can make it far too light.", "These masses can depend strongly on the U, and with the same U two codes differed by a quarter in one of our tests. Real carriers in such a crystal may hop as small polarons, which are left out.", "The remaining notes are on the crystal's structure and ground state.", "In our tests on oxides, the gap in r²SCAN with a U missed measured ones by 0.5 eV on average, and was about as often too wide as too narrow.", "r²SCAN+U can choose the wrong magnetic order, or give one to a crystal that really has none."], "caution": "Some of these results are doubtful; see the notes after them.", "structure": {"cell": {"a": 6.546, "b": 6.814, "c": 7.25, "alpha": 102.47, "beta": 93.19, "gamma": 93.69}, "sites": [["Co", "2i", 0.1532, 0.0936, 0.3608], ["P", "2i", 0.145, 0.2047, 0.9471], ["P", "2i", 0.3377, 0.4419, 0.7012], ["P", "2i", 0.3371, 0.8836, 0.7021], ["O", "2i", 0.0508, 0.8559, 0.1787], ["O", "2i", 0.1226, 0.2476, 0.1539], ["O", "2i", 0.1686, 0.9171, 0.5625], ["O", "2i", 0.1788, 0.3326, 0.5457], ["O", "2i", 0.2593, 0.3943, 0.8966], ["O", "2i", 0.2879, 0.6731, 0.7487], ["O", "2i", 0.2999, 0.0306, 0.8993], ["O", "2i", 0.4467, 0.0778, 0.3362], ["O", "2i", 0.4461, 0.5903, 0.3191]], "relaxed_in": "r²SCAN+U (U = 2.3 eV on Co)", "starting_structure": "a calculated one from the Alexandria database"}, "values": {"electron_mass_mₑ": "over 50", "electron_masses_by_direction_mₑ": {"at 15° from [10−1]": "over 50", "at 17° from [011]": "over 50", "at 9° from [1−11]": "over 50"}, "electron_density_of_states_mass_mₑ": 22, "effective_density_of_conduction_states_at_300_K_per_cm3": 2.6e+21, "distance_to_the_next_conduction_band_of_its_spin_eV": 0.0, "hole_mass_mₑ": 10, "hole_masses_by_direction_mₑ": {"at 21° from the normal to the ab plane": 6.0, "at 9° from [110]": 12, "at 20° from [1−10]": 20}, "hole_density_of_states_mass_mₑ": 7.5, "effective_density_of_valence_states_at_300_K_per_cm3": 5.2e+20, "distance_to_the_next_valence_band_of_its_spin_eV": 0.0}, "ground_state": {"method": "r²SCAN+U", "program": "dft", "energy_above_hull_meV_per_atom": 48, "magnetic_order": "antiferromagnetic", "kind_of_order_is_decided_in_this_method": false}, "notes_on_the_results": {"notes": ["Electrons: 63 mₑ at 15° from [10−1], 220 at 17° from [011] and 7300 at 9° from [1−11], with a harmonic mean of 150. Their density-of-states mass, with all bands and valleys, is 21.9 mₑ. At the edge's own wavevector, the next band of its spin lies 0.06 eV higher. Among the states within 0.1 eV of the edge, that vertical distance falls to zero.", "The gap of these bands, 1.45 eV, is well under HSE06's, 2.71, but HSE06 can overstate the gaps of such compounds, so either may be the nearer.", "The magnetic cell is twice as large as the crystal's primitive cell. That folds the bands, so the next band can be the same one, brought from another wavevector.", "The remaining notes are on the crystal's structure and ground state.", "The crystal lies 48 meV per atom above another structure of this formula, one from the Materials Project in space group Pbcm."], "on_the_method": {"known_error": "We have no test on magnets or on bands as narrow as its electrons' and holes', whose masses depend strongly on the functional and the U, and whose real carriers often hop as small polarons."}}, "run_times": {"this_property": ["r²SCAN+U single point with band energies, 7 runs (52 atoms, 80 k-points, spin-polarised): from 99 s to 4.6 min (both of those: bands at 160 k-points) on 16 vCPUs, summing to 21 min.", "BoltzTraP2, band interpolation and Boltzmann transport (52 atoms, 24 bands, 295 irreducible k-points): 7 s on 4 vCPUs (AMD EPYC).", "Together these used 5.6 vCPU-hours."]}}